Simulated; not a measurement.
{"formula": "C10H12CuN4O4", "space_group": "P2_1/c", "property": "electric field gradients and quadrupole couplings", "method": {"name": "r²SCAN+rVV10", "program": "dft", "known_error": "In our tests on 74 crystals, none a known magnet or with a U, 83 quadrupole couplings lay typically 10% from the measured ones, but small ones can be far off, and in four salts with nearly degenerate d orbitals Fe's Mössbauer splittings were mostly 1.6 to 3 times too large."}, "notes": ["The gradients are for atoms at rest. Vzz is the tensor's principal value of largest size. A coupling is the size of eQVzz/h, for the isotope's tabulated quadrupole moment Q (Stone, IAEA, INDC(NDS)-0833, 2021). A site's number counts its element's sites in the structure's order.", "The gradients are those of the magnetic state, whose order, uneven filling of the orbitals or slight distortion can give a site a gradient or an asymmetry that the structure's symmetry forbids. Where it makes a site's atoms differ, the largest is given. An NQR line leaves out the hyperfine field of that order, which would split it.", "Our tests had no ²H, and no ¹⁴N in a molecule. Where water or a CH₃, NH₃ or NH₄ group turns, a measured coupling is an average, and can be far smaller.", "The remaining notes are on the crystal's structure and ground state.", "r²SCAN binds monovalent Cu in oxides too weakly against divalent Cu and the metal, by about 0.1 eV for each Cu atom in our test against measurement. So it makes Cu₂O unstable against CuO and Cu, though the real one is stable.", "Without a U, the gap in r²SCAN+rVV10 of a compound with moments on an open d shell can be several times too narrow.", "r²SCAN+rVV10 can choose the wrong magnetic order, or give one to a crystal that really has none."], "caution": "Some of these results are doubtful; see the notes after them.", "values": {"sites": {"Cu": {"Vzz_1e21_V_per_m2": 4.42, "asymmetry": 0.95, "Vzz_axis": "towards a neighbouring O", "isotope": "63Cu", "quadrupole_coupling_size_MHz": 23.5, "highest_NQR_line_MHz": 13.4}, "C1": {"Vzz_1e21_V_per_m2": 3.96, "asymmetry": 0.48}, "C2": {"Vzz_1e21_V_per_m2": 0.75, "asymmetry": 0.9}, "C3": {"Vzz_1e21_V_per_m2": -2.31, "asymmetry": 0.63}, "C4": {"Vzz_1e21_V_per_m2": -2.55, "asymmetry": 0.29}, "C5": {"Vzz_1e21_V_per_m2": 1.68, "asymmetry": 0.6}, "O1": {"Vzz_1e21_V_per_m2": 10.1, "asymmetry": 0.55, "isotope": "17O", "quadrupole_coupling_size_MHz": 6.26, "highest_NQR_line_MHz": 1.78}, "O2": {"Vzz_1e21_V_per_m2": -13.7, "asymmetry": 0.35, "isotope": "17O", "quadrupole_coupling_size_MHz": 8.46, "highest_NQR_line_MHz": 2.48}, "N1": {"Vzz_1e21_V_per_m2": 7.31, "asymmetry": 0.4, "isotope": "14N", "quadrupole_coupling_size_MHz": 3.61, "highest_NQR_line_MHz": 3.07}, "N2": {"Vzz_1e21_V_per_m2": 6.06, "asymmetry": 0.83, "isotope": "14N", "quadrupole_coupling_size_MHz": 3.0, "highest_NQR_line_MHz": 2.87}, "H1": {"Vzz_1e21_V_per_m2": 2.75, "asymmetry": 0.04, "isotope": "2H", "quadrupole_coupling_size_MHz": 0.19, "highest_NQR_line_MHz": 0.144}, "H2": {"Vzz_1e21_V_per_m2": 2.96, "asymmetry": 0.06, "isotope": "2H", "quadrupole_coupling_size_MHz": 0.205, "highest_NQR_line_MHz": 0.157}, "H3": {"Vzz_1e21_V_per_m2": 2.69, "asymmetry": 0.03, "isotope": "2H", "quadrupole_coupling_size_MHz": 0.186, "highest_NQR_line_MHz": 0.14}, "H4": {"Vzz_1e21_V_per_m2": 2.96, "asymmetry": 0.08, "isotope": "2H", "quadrupole_coupling_size_MHz": 0.205, "highest_NQR_line_MHz": 0.157}, "H5": {"Vzz_1e21_V_per_m2": 2.98, "asymmetry": 0.12, "isotope": "2H", "quadrupole_coupling_size_MHz": 0.206, "highest_NQR_line_MHz": 0.161}, "H6": {"Vzz_1e21_V_per_m2": 2.83, "asymmetry": 0.07, "isotope": "2H", "quadrupole_coupling_size_MHz": 0.195, "highest_NQR_line_MHz": 0.15}}}, "structure": {"cell": {"a": 4.716, "b": 13.313, "c": 9.261, "beta": 97.61}, "sites": [["Cu", "2a", 0, 0, 0], ["C", "4e", 0.025, 0.0086, 0.2925], ["C", "4e", 0.0757, 0.5308, 0.0624], ["C", "4e", 0.2541, 0.202, 0.0792], ["C", "4e", 0.4358, 0.7205, 0.5768], ["C", "4e", 0.4509, 0.2302, 0.534], ["O", "4e", 0.1322, 0.5451, 0.3191], ["O", "4e", 0.2443, 0.542, 0.7851], ["N", "4e", 0.2472, 0.1176, 0.0007], ["N", "4e", 0.4369, 0.1305, 0.9059], ["H", "4e", 0.0401, 0.611, 0.0408], ["H", "4e", 0.1151, 0.2092, 0.1622], ["H", "4e", 0.3073, 0.5201, 0.0747], ["H", "4e", 0.2771, 0.7422, 0.6446], ["H", "4e", 0.4886, 0.0739, 0.8394], ["H", "4e", 0.5093, 0.1568, 0.5773]], "relaxed_in": "r²SCAN+rVV10", "starting_structure": "a measured one from the Crystallography Open Database"}, "ground_state": {"method": "r²SCAN+rVV10", "program": "dft", "energy_above_hull_meV_per_atom": 228, "magnetic_order": "antiferromagnetic"}, "notes_on_the_results": {"notes": ["By Löwdin's projections, Cu's d orbitals hold 9.32 electrons, and dxy + dx²−y² − (dxz + dyz)/2 − dz² is +0.29, with z along the axis of Vzz. These counts move charge from anions to cations, so they compare only between sites with like neighbours, and to about 0.03 electron. A positive imbalance makes Vzz more positive, but uneven p orbitals, which aren't counted, often outweigh it.", "Where the asymmetry is near 1, Vzz's sign and axis say little.", "The remaining notes are on the crystal's structure and ground state.", "Its volume ends 6% smaller than in the measured structure from which it began. The calculation leaves out thermal and zero-point expansion."]}, "run_times": {"this_property": ["r²SCAN+rVV10 single point with electric field gradients (124 atoms, 48 k-points, spin-polarised): 7.7 min on 16 vCPUs (AMD EPYC).", "r²SCAN+rVV10 single point (124 atoms, 48 k-points, spin-polarised): 10 min on 16 vCPUs (AMD EPYC).", "Together these used 4.8 vCPU-hours."]}}